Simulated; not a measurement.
{"formula": "PrSbO4", "space_group": "P2_1/c", "property": "quasiparticle band gap", "method": {"name": "G₀W₀ from r²SCAN, without phonons or spin–orbit coupling, but for the values that name the coupling", "program": "our DFT code", "known_error": "In our tests on five crystals with 4f electrons in the core, to which it gave 4 to 7 eV, G₀W₀ from r²SCAN lay 0.4 to 2.2 eV above the measured gap, mostly an edge of absorption, which real 4f levels can lower."}, "notes": ["The 4f electrons of Pr are held in the core, so this is the gap between the other bands, and any 4f level inside it is missed. There is no harder PAW file with that core, so every run has the usual one for Pr.", "Spin–orbit coupling on Sb can narrow the gap by tenths of an eV or more where its p or d states form a band edge, above all a degenerate one.", "Excitons absorb light below this gap: by some tens of meV in a covalent semiconductor, by up to several tenths of an eV in an oxide, and by 1 to 4 eV where molecular ions or separate groups, such as NO₂⁻ or VO₄³⁻, hold them.", "Our DFT code gives the quasiparticle levels, and our own scripts extrapolate them in plane waves and k-points and interpolate them onto a denser mesh of k-points.", "Coordinates of k are in the reciprocal axes of the conventional cell.", "The remaining notes are on the crystal's structure and ground state.", "Pr is calculated as trivalent, with its 4f electrons held in the core, so their moment and levels are left out. Its PAW file is pslibrary's, regenerated with an added f projector that was set by agreement with VASP.", "Pr's filled 4f level can really lie above the anions' bands, and narrow the gap greatly. Pr₂O₃'s measured optical gap is 3.9 eV (quoted by Boust et al., arXiv:2110.00400), while in our test HSE06 gave 5.3 with Pr's 4f shell frozen.", "The ground state's values with spin–orbit coupling are our DFT code's without it, plus the changes that VASP finds in r²SCAN, since our DFT code can't add it with our PAW files that hold 4f electrons in the core."], "caution": "Some of these results are doubtful; see the notes after them.", "structure": {"cell": {"a": 7.696, "b": 5.564, "c": 7.724, "beta": 100.81}, "sites": [["Pr", "4e", 0.1532, 0.2262, 0.4014], ["Sb", "4e", 0.3361, 0.7322, 0.1999], ["O", "4e", 0.1212, 0.5246, 0.1735], ["O", "4e", 0.1721, 0.5052, 0.6321], ["O", "4e", 0.333, 0.6472, 0.9467], ["O", "4e", 0.4412, 0.0872, 0.7936]], "relaxed_in": "r²SCAN", "starting_structure": "a calculated one from the Materials Project"}, "values": {"band_gap_eV": 4.59, "gap_type": "indirect, but nearly direct", "valence_top_at": "near k = (0.19, 0, −0.25)", "conduction_bottom_at": "Γ", "least_direct_gap_eV": 4.62, "least_direct_gap_at": "Γ", "numerical_error_eV": 0.06, "quasiparticle_weight_at_valence_top": 0.77, "quasiparticle_weight_at_conduction_bottom": 0.82, "gap_between_the_same_states_in_r²SCAN_eV": 3.07, "gap_between_the_same_states_with_bare_exchange_eV": 12.1, "band_gap_with_spin_orbit_eV": 4.59, "least_direct_gap_with_spin_orbit_eV": 4.61}, "ground_state": {"method": "r²SCAN", "program": "our DFT code", "energy_above_hull_meV_per_atom": 0, "band_gap_eV": 3.07, "band_gap_with_spin_orbit_eV": 3.07, "magnetic_order_without_4f_moments": "none"}, "notes_on_the_results": {"notes": ["At their nearest, the two edges' k-points lie 0.24 Å⁻¹ apart.", "Other k-points, in another valley or along a flat band, lie so near an edge in energy that whether the gap is direct is too close to tell. Taken at face value, the valence band is 0.04 eV lower at the zone-boundary point k = (0.5, 0, −0.5) than at a point near k = (0.19, 0, −0.25).", "On 24 k-points, with the screening and the empty bands cut off at 100 eV, G₀W₀'s gap is an unconverged 4.43 eV. Extrapolating the mesh, from 12 and 24 points, changes that by −0.01 eV. Extrapolating the basis, by runs with harder PAW files and cutoffs of up to 260 eV on a coarser mesh, and by a remainder that is fitted to higher cutoffs in small cells, changes it by +0.17 eV. An edge lies between the mesh's points, where the correction is interpolated. The numerical error is about ±0.06 eV, mostly from the basis.", "Spin–orbit coupling doesn't change the gap in VASP's r²SCAN on this structure, and so is taken not to change G₀W₀'s. That is only an estimate. The least direct gap with it is estimated in the same way. The coupling can't be added in our DFT code, since our PAW files with 4f electrons in the core are only scalar-relativistic.", "The remaining notes are on the crystal's structure and ground state.", "Only estimates put some other structures of this formula higher, so one may still be lower. They rest partly on a stored DFT result in our DFT code's r²SCAN+rVV10, shifted by a fit to the scale of our DFT code's r²SCAN, and partly on a structure that a learned potential relaxed, and DFT didn't."]}, "run_times": {"this_property": ["Our DFT code, G₀W₀@r²SCAN quasiparticle energies with their ground state, 3 runs (24 atoms): from 37 s (12 k-points, 838 bands, 100 eV screening cutoff) to 2.2 min (2 k-points, 3,205 bands, 260 eV screening cutoff) on 16 vCPUs, summing to 4.5 min.", "Our DFT code, G₀W₀@r²SCAN quasiparticle energies with their ground state, 3 runs (24 atoms, 2 k-points): from 28 s (838 bands, 100 eV screening cutoff) to 2.3 min (1,675 bands, 165 eV screening cutoff) on 4 vCPUs (Intel Xeon), summing to 3.9 min.", "Our DFT code, r²SCAN single point with band energies (24 atoms, 32 k-points, bands at 11 k-points): 18 s on 4 vCPUs (Intel Xeon).", "Together these used 88 vCPU-minutes."]}}